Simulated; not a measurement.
{"formula": "Pd5Pt4Ag", "space_group": "P4/mmm", "property": "Bader charges", "method": {"name": "r²SCAN, with Bader's analysis of the density", "program": "our DFT code", "known_error": "In our tests on over 100 crystals, our DFT code's and VASP's mean charges of an element differed by 0.01 e in the median, and by about 0.3 e at most, in perchlorates, where our DFT code's match a calculation with all the electrons."}, "notes": ["Sites are numbered by element in the order of the structure's list, and are given only where an element's atoms differ by 0.05 e or more.", "A Bader charge is not an oxidation state: in a salt it's usually smaller, and in an alloy it also counts how the atoms share the space.", "Our own script averages the atoms' charges, and gives any maximum of the density on a bond between two like atoms of a non-metal or metalloid to those atoms.", "Electrons between the atoms, as in an electride, count as an atom's unless the density has a maximum there.", "The values leave out spin–orbit coupling."], "caution": "The crystal's structure or ground state is in some doubt; see the notes after the results.", "structure": {"cell": {"a": 2.773, "c": 19.843}, "sites": [["Pd", "1a", 0, 0, 0], ["Pd", "2g", 0, 0, 0.1979], ["Pd", "2g", 0, 0, 0.3957], ["Pt", "2h", 0.5, 0.5, 0.0992], ["Pt", "2h", 0.5, 0.5, 0.2965], ["Ag", "1d", 0.5, 0.5, 0.5]], "relaxed_in": "r²SCAN", "starting_structure": "a calculated one from the Alexandria database"}, "values": {"mean_charges_e": {"Pd": 0.09, "Pt": -0.14, "Ag": 0.11}, "charges_of_unlike_sites_e": {"Pd1": 0.14, "Pd2": 0.15, "Pd3": 0.0}, "mean_basin_volumes_Å3": {"Pd": 14.4, "Pt": 16.3, "Ag": 15.5}}, "ground_state": {"method": "r²SCAN", "program": "our DFT code", "energy_above_hull_meV_per_atom": 16, "magnetic_order": "ferromagnetic", "kind_of_order_is_decided_in_this_method": false}, "notes_on_the_results": {"notes": ["The remaining notes are on the crystal's structure and ground state.", "The magnetic order is undecided, since the lowest states are too close to rank with confidence. DFT often gives a metal weak moments that the real one lacks, so this one's may not be real.", "The moments vanish in a run with spin–orbit coupling, so the magnetic order that is given may exist only without it."]}, "run_times": {"this_property": ["Our DFT code, r²SCAN single point with Bader charges (10 atoms, 676 k-points, spin-polarised): 42 s on 16 vCPUs (AMD EPYC)."]}}